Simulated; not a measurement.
{"material": "Ca(111) on N-ended Ta₂N(−12−11) (ε-Fe₂N structure)", "family": "metal films on conducting carbides and nitrides", "design": {"metal": "Ca(111)", "substrate": "Ta2N(-12-11):N"}, "interface": "Ca(111) on N-ended Ta₂N(−12−11) (ε-Fe₂N structure)", "metal_structure": "fcc", "model": "A clean film on a clean face, at 0 K. It is strained to a common cell with at least six of its atoms to a layer, and never to a smaller one or a multiple of that, even where the two lattices match, so it usually meets the face at many different sites. The work of adhesion is the work to part them, or twice the metal's surface energy if that is less. The contact angle follows from it by the Young–Dupré equation.", "method": "r²SCAN+rVV10 with PAW at 450 eV, in the DFT code. The learned potential PET-MAD searched for the face's reconstruction and the film's placing, and DFT relaxed the lowest that it found, with the ceramic's lower half held and the film's outer layers rigid. There is no dipole correction. Each material's crystal and surface energy, and an insulator's band edges, were calculated once beforehand, and aren't among this design's timed runs.", "check_against_measurements": {"summary": "The work of adhesion was compared with published wetting, mostly read at second hand (Samsonov 1980, Xiao 1996, Nicholas 1998, Frage 2002, and others). Nearly all is of liquid drops, whose works were divided by 0.78, the median ratio of the liquids' measured tensions to the calculated surface energies. Only six pairs on these crystals were scored, too few for a verdict. Changes between Ag, Cu, Co and Ni on TiN were 0.89 J/m² off, against 1.68 for predicting none. The one change of substrate was 2.7 J/m² off, against a single doubtful angle for Co on ZrN, so the least change is supported only for a change of metal. On TiN and TiC, Ag, Cu, Co and Sn came out 0.5 to 1.2 J/m² too high. Pairs that reacted in the laboratory or were disputed were left out, though some are allowed here, such as Co on TiC. The angle was not scored, and the height is unchecked. Those six are all on the rock salt structure. Two that were found later, Cu on Mo₂C and Ag on Ti₂SnC, were missed by 0.1 and 0.2 J/m². The second was calculated to wet fully, so its value is just twice silver's surface energy. The other structures are unchecked, as are films of Sb, Bi and compounds.", "properties": {"work of adhesion": {"bar": "missed, with an error in a change of 1.30 J/m² where at most 0.45 was allowed, on 4 independent changes where 8 were needed", "least_change_taken_as_resolved": "1.5 J/m²"}}}, "warnings": ["This face's ending names its highest atoms, or an ionic crystal's highest cation, which needn't make up its whole outer plane.", "To fit the cell, the film is strained by over 7% in one direction, far more than a thick film would hold. The work to part is that strained film's, while the metal's surface energy, which sets the contact angle and caps the work of adhesion, is the unstrained one."], "caution": "Some of these results are doubtful; see the notes after them.", "work_of_adhesion_J_per_m2": 1.12, "work_to_part_J_per_m2": 2.02, "work_to_part_before_sides_relax_J_per_m2": 2.45, "work_to_part_by_PET_MAD_J_per_m2": 1.93, "given_back_as_sides_relax_J_per_m2": {"film": 0.16, "ceramic": 0.27}, "contact_angle_degrees": 0, "metal_surface_energy_J_per_m2": 0.56, "ceramic_surface_energy_mean_of_both_faces_J_per_m2": 2.78, "first_layer_above_highest_ceramic_atom_angstrom": 1.47, "first_layer_to_nearest_ceramic_atom": {"Ca–Ta": {"least_angstrom": 3.12, "mean_angstrom": 3.2, "film_atoms": 8, "film_atoms_near_the_least": 8, "near_means_within_angstrom": 0.35}, "Ca–N": {"least_angstrom": 2.5, "mean_angstrom": 2.56, "film_atoms": 8, "film_atoms_near_the_least": 8, "near_means_within_angstrom": 0.35}}, "in_the_top_angstrom_of_a_cell_of_the_bare_face": "3 N and 2 Ta", "area_angstrom2": 102.1, "film_principal_strains": [0.0477, -0.086], "angle_as_laid_between_film_shortest_in_plane_bond_and_face_shortest_repeat_degrees": 0.0, "k_mesh": [4, 2, 1], "crystals": ["Ta₂N is indexed in P-31m, with a = 5.279 Å, c = 4.921 Å, as DFT relaxed it. It started from the Materials Project's entry mp-1079438, which PET-MAD relaxed first."], "structure_relaxed_by_PET_MAD": {"cell_angstrom": [[7.217, 0.0, 0.0], [2.849, 14.149, 0.0], [0.0, 0.0, 30.604]], "elements": ["Ta", "Ta", "Ta", "Ta", "Ta", "Ta", "N", "N", "N", "N", "Ta", "Ta", "Ta", "Ta", "Ta", "Ta", "N", "N", "Ta", "Ta", "Ta", "Ta", "Ta", "Ta", "N", "N", "N", "N", "Ta", "Ta", "Ta", "Ta", "Ta", "Ta", "N", "N", "Ta", "Ta", "Ta", "Ta", "Ta", "Ta", "N", "N", "N", "N", "Ta", "Ta", "Ta", "Ta", "Ta", "Ta", "N", "N", "Ta", "Ta", "Ta", "Ta", "Ta", "Ta", "N", "N", "N", "N", "Ta", "Ta", "Ta", "Ta", "Ta", "Ta", "N", "N", "Ca", "Ca", "Ca", "Ca", "Ca", "Ca", "Ca", "Ca", "Ca", "Ca", "Ca", "Ca", "Ca", "Ca", "Ca", "Ca", "Ca", "Ca", "Ca", "Ca", "Ca", "Ca", "Ca", "Ca", "Ca", "Ca", "Ca", "Ca", "Ca", "Ca", "Ca", "Ca"], "positions_angstrom": [[1.958, 1.602, 5.676], [3.382, 8.676, 5.676], [7.266, 3.865, 5.649], [8.69, 10.94, 5.649], [5.224, 6.359, 5.649], [6.648, 13.434, 5.649], [7.007, 1.796, 5.5], [8.431, 8.871, 5.5], [3.145, 6.513, 5.501], [4.569, 13.588, 5.501], [2.906, 4.387, 5.88], [4.33, 11.462, 5.88], [4.875, 1.981, 5.88], [6.3, 9.056, 5.88], [8.278, 6.776, 5.95], [9.702, 13.851, 5.95], [6.759, 5.533, 6.813], [8.183, 12.608, 6.813], [5.252, 4.3, 7.81], [6.677, 11.374, 7.81], [7.16, 1.908, 7.843], [8.584, 8.983, 7.843], [3.284, 6.642, 7.844], [4.708, 13.716, 7.844], [3.113, 4.486, 7.971], [4.538, 11.561, 7.971], [5.013, 2.166, 7.97], [6.437, 9.24, 7.97], [4.836, 0.018, 8.198], [6.26, 7.093, 8.198], [0.973, 4.736, 8.197], [2.398, 11.811, 8.197], [2.894, 2.368, 8.208], [4.318, 9.442, 8.208], [1.424, 1.166, 9.18], [2.849, 8.241, 9.18], [8.601, 7.046, 10.224], [10.024, 14.122, 10.223], [3.292, 4.66, 10.138], [4.713, 11.734, 10.137], [5.222, 2.314, 10.139], [6.647, 9.388, 10.138], [5.042, 0.187, 10.4], [6.47, 7.261, 10.403], [1.159, 4.906, 10.364], [2.579, 11.98, 10.361], [0.957, 2.772, 10.495], [2.379, 9.846, 10.494], [2.92, 0.417, 10.518], [4.347, 7.491, 10.519], [6.24, 5.126, 10.561], [7.66, 12.201, 10.559], [4.74, 3.894, 11.506], [6.161, 10.968, 11.504], [3.178, 2.681, 12.347], [4.598, 9.757, 12.342], [5.198, 0.334, 12.603], [6.63, 7.412, 12.607], [1.299, 5.009, 12.508], [2.711, 12.082, 12.502], [1.102, 2.847, 12.749], [2.52, 9.922, 12.749], [3.048, 0.601, 12.74], [4.479, 7.677, 12.743], [4.288, 5.562, 12.76], [5.7, 12.636, 12.756], [6.231, 2.996, 12.734], [7.648, 10.065, 12.732], [0.919, 0.692, 12.843], [2.351, 7.766, 12.847], [8.106, 6.499, 13.896], [9.512, 13.572, 13.894], [6.454, 5.193, 15.23], [2.652, 5.213, 15.413], [8.134, 8.339, 15.556], [4.68, 8.418, 15.218], [4.019, 12.309, 15.388], [7.829, 12.258, 15.223], [3.224, 1.303, 15.217], [6.678, 1.265, 15.538], [7.727, 3.251, 18.646], [4.107, 3.208, 18.625], [1.84, 6.743, 18.824], [5.462, 6.772, 18.668], [3.263, 10.266, 18.62], [6.869, 10.32, 18.664], [5.129, 13.866, 18.688], [8.736, 13.796, 18.787], [0.668, 1.226, 21.901], [4.277, 1.226, 21.901], [2.283, 4.764, 21.901], [5.891, 4.764, 21.901], [3.897, 8.301, 21.901], [7.505, 8.301, 21.901], [5.511, 11.838, 21.901], [9.12, 11.838, 21.901], [7.632, 5.943, 25.104], [4.024, 5.943, 25.104], [9.246, 9.48, 25.104], [5.638, 9.48, 25.104], [3.644, 13.017, 25.104], [7.252, 13.017, 25.104], [2.409, 2.405, 25.104], [6.018, 2.405, 25.104]]}, "structure_relaxed_by_DFT": {"cell_angstrom": [[7.217, 0.0, 0.0], [2.849, 14.149, 0.0], [0.0, 0.0, 30.604]], "elements": ["Ta", "Ta", "Ta", "Ta", "Ta", "Ta", "N", "N", "N", "N", "Ta", "Ta", "Ta", "Ta", "Ta", "Ta", "N", "N", "Ta", "Ta", "Ta", "Ta", "Ta", "Ta", "N", "N", "N", "N", "Ta", "Ta", "Ta", "Ta", "Ta", "Ta", "N", "N", "Ta", "Ta", "Ta", "Ta", "Ta", "Ta", "N", "N", "N", "N", "Ta", "Ta", "Ta", "Ta", "Ta", "Ta", "N", "N", "Ta", "Ta", "Ta", "Ta", "Ta", "Ta", "N", "N", "N", "N", "Ta", "Ta", "Ta", "Ta", "Ta", "Ta", "N", "N", "Ca", "Ca", "Ca", "Ca", "Ca", "Ca", "Ca", "Ca", "Ca", "Ca", "Ca", "Ca", "Ca", "Ca", "Ca", "Ca", "Ca", "Ca", "Ca", "Ca", "Ca", "Ca", "Ca", "Ca", "Ca", "Ca", "Ca", "Ca", "Ca", "Ca", "Ca", "Ca"], "positions_angstrom": [[1.958, 1.602, 5.676], [3.382, 8.676, 5.676], [7.266, 3.865, 5.649], [8.69, 10.94, 5.649], [5.224, 6.359, 5.649], [6.648, 13.434, 5.649], [7.007, 1.796, 5.5], [8.431, 8.871, 5.5], [3.145, 6.513, 5.501], [4.569, 13.588, 5.501], [2.906, 4.387, 5.88], [4.33, 11.462, 5.88], [4.875, 1.981, 5.88], [6.3, 9.056, 5.88], [8.278, 6.776, 5.95], [9.702, 13.851, 5.95], [6.759, 5.533, 6.813], [8.183, 12.608, 6.813], [5.252, 4.3, 7.81], [6.677, 11.374, 7.81], [7.16, 1.908, 7.843], [8.584, 8.983, 7.843], [3.284, 6.642, 7.844], [4.708, 13.716, 7.844], [3.113, 4.486, 7.971], [4.538, 11.561, 7.971], [5.013, 2.166, 7.97], [6.437, 9.24, 7.97], [4.836, 0.018, 8.198], [6.26, 7.093, 8.198], [0.973, 4.736, 8.197], [2.398, 11.811, 8.197], [2.894, 2.368, 8.208], [4.318, 9.442, 8.208], [1.424, 1.166, 9.18], [2.849, 8.241, 9.18], [8.593, 7.037, 10.197], [10.017, 14.112, 10.194], [3.31, 4.672, 10.133], [4.736, 11.746, 10.133], [5.236, 2.316, 10.142], [6.66, 9.388, 10.143], [5.053, 0.177, 10.386], [6.478, 7.252, 10.388], [1.158, 4.912, 10.343], [2.583, 11.986, 10.34], [0.979, 2.775, 10.476], [2.403, 9.849, 10.476], [2.922, 0.434, 10.509], [4.345, 7.51, 10.51], [6.242, 5.127, 10.54], [7.666, 12.2, 10.538], [4.757, 3.898, 11.534], [6.184, 10.972, 11.533], [3.214, 2.697, 12.35], [4.641, 9.77, 12.351], [5.219, 0.316, 12.566], [6.64, 7.39, 12.572], [1.317, 5.017, 12.474], [2.74, 12.092, 12.468], [1.15, 2.882, 12.706], [2.576, 9.959, 12.703], [3.09, 0.614, 12.707], [4.51, 7.69, 12.712], [4.272, 5.59, 12.71], [5.693, 12.663, 12.706], [6.283, 2.997, 12.697], [7.711, 10.074, 12.7], [0.934, 0.703, 12.812], [2.355, 7.779, 12.819], [8.106, 6.489, 13.859], [9.526, 13.562, 13.858], [6.448, 5.177, 15.232], [2.675, 5.22, 15.393], [8.104, 8.332, 15.541], [4.62, 8.384, 15.2], [4.069, 12.295, 15.361], [7.849, 12.266, 15.234], [3.228, 1.289, 15.179], [6.719, 1.267, 15.527], [7.745, 3.297, 18.598], [4.134, 3.225, 18.558], [1.914, 6.777, 18.78], [5.523, 6.796, 18.598], [3.262, 10.317, 18.569], [6.857, 10.348, 18.607], [5.106, 13.898, 18.618], [8.71, 13.827, 18.744], [0.661, 1.21, 21.843], [4.27, 1.21, 21.843], [2.276, 4.747, 21.843], [5.884, 4.747, 21.843], [3.89, 8.285, 21.843], [7.498, 8.285, 21.843], [5.504, 11.822, 21.843], [9.113, 11.822, 21.843], [7.625, 5.926, 25.046], [4.017, 5.926, 25.046], [9.239, 9.464, 25.046], [5.631, 9.464, 25.046], [3.637, 13.001, 25.046], [7.245, 13.001, 25.046], [2.402, 2.389, 25.046], [6.011, 2.389, 25.046]]}, "work_of_adhesion_is_capped": "The calculated work to part is larger than the metal's own work of cohesion, so the work of adhesion is the latter. The work to part is the interface's, and a margin of under about 0.1 J/m² doesn't settle which would break first.", "notes_on_the_results": {"warnings": ["The first layer's atoms have moved sideways against one another by 0.9 Å in rms, so that layer has turned or rearranged under the rest of the film, and the results are for that structure. In PET-MAD this placing takes 1.93 J/m² to part, against a median of 1.87 for all 16.", "The ceramic's top, from which the height is taken, is at its highest N, and 0.21 Å above the bare face's. Of the atoms in its outer 1 Å, 2 of 6 N have risen by 0.21 Å and 4 of 6 N have sunk by 0.12 to 0.13 Å. The rest have kept their heights within 0.1 Å.", "Relaxed from where they part, the two sides would give 2.09 J/m². The work to part is less, since a side lies lower when it's relaxed as it was first made."]}, "run_times": ["search of a film's placings with PET-MAD (104 atoms): 76 s on 16 vCPUs (Intel Xeon).", "r²SCAN+rVV10 relaxation of a slab, 5 runs (32 to 104 atoms): 17 to 364 s each on 16 vCPUs (AMD EPYC, Intel Xeon)."]}